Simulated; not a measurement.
{"formula": "Y4Pt3Zn", "space_group": "Imm2", "property": "electric field gradients and quadrupole couplings", "method": {"name": "r²SCAN", "program": "dft", "known_error": "These runs use's own PAW data, which differ from the ground state's."}, "notes": ["The gradients are for atoms at rest. Vzz is the tensor's principal value of largest size. A coupling is the size of eQVzz/h, for the isotope's tabulated quadrupole moment Q (Stone, IAEA, INDC(NDS)-0833, 2021). A site's number counts its element's sites in the structure's order.", "Spin–orbit coupling is left out, which can move the gradients at and beside Pt. In our tests it moved some heavy elements' by next to nothing, and Bi's in Bi₂Se₃ by over half."], "caution": "Some of these results are doubtful; see the notes after them.", "values": {"sites": {"Y1": {"Vzz_1e21_V_per_m2": 1.7, "asymmetry": 0.53}, "Y2": {"Vzz_1e21_V_per_m2": -1.07, "asymmetry": 0.18}, "Y3": {"Vzz_1e21_V_per_m2": 4.23, "asymmetry": 0.04}, "Y4": {"Vzz_1e21_V_per_m2": -3.51, "asymmetry": 0.35}, "Pt1": {"Vzz_1e21_V_per_m2": 12.2, "asymmetry": 0.09, "Vzz_axis": "along a"}, "Pt2": {"Vzz_1e21_V_per_m2": -20.9, "asymmetry": 0.46, "Vzz_axis": "along c"}, "Pt3": {"Vzz_1e21_V_per_m2": 10.1, "asymmetry": 0.8, "Vzz_axis": "along a"}, "Zn": {"Vzz_1e21_V_per_m2": 3.08, "asymmetry": 0.94, "isotope": "67Zn", "quadrupole_coupling_size_MHz": 9.09, "highest_NQR_line_MHz": 2.43}}}, "structure": {"cell": {"a": 3.975, "b": 4.185, "c": 21.749}, "sites": [["Y", "2a", 0, 0, 0], ["Y", "2a", 0, 0, 0.3933], ["Y", "2b", 0, 0.5, 0.1361], ["Y", "2b", 0, 0.5, 0.7468], ["Pt", "2a", 0, 0, 0.5262], ["Pt", "2a", 0, 0, 0.8618], ["Pt", "2b", 0, 0.5, 0.6153], ["Zn", "2b", 0, 0.5, 0.2834]], "relaxed_in": "r²SCAN", "starting_structure": "a calculated one, made by putting other elements into a structure from the Materials Project or the Crystallography Open Database and relaxing it with the learned potential PET-OMat"}, "ground_state": {"method": "r²SCAN", "program": "dft", "energy_above_hull_meV_per_atom": 27, "magnetic_order": "none"}, "notes_on_the_results": {"notes": ["By Löwdin's projections in the DFT code, Pt1's d orbitals hold 9.08 electrons, and dxy + dx²−y² − (dxz + dyz)/2 − dz² is −0.02, with z along the axis of Vzz; Pt2's d orbitals hold 9.12 electrons, and dxy + dx²−y² − (dxz + dyz)/2 − dz² is +0.01, with z along the axis of Vzz; Pt3's d orbitals hold 9.06 electrons, and dxy + dx²−y² − (dxz + dyz)/2 − dz² is −0.03, with z along the axis of Vzz. These counts move charge from anions to cations, so they compare only between sites with like neighbours, and to about 0.03 electron. A positive imbalance makes Vzz more positive, but uneven p orbitals, which aren't counted, often outweigh it.", "The gradient at Pt1, Pt2 and Pt3 is what is left of large parts that cancel.", "At Y1, Y2, Y3, Y4 and Zn, a coarser mesh of k-points may change the gradient by up to a quarter, or by 0.04 × 10²¹ V/m² where it is small.", "We haven't compared a gradient at Pt1, Pt2 and Pt3 with measurement, so the known error doesn't cover it.", "Where the asymmetry is near 1, Vzz's sign and axis say little.", "The remaining notes are on the crystal's structure and ground state.", "Another structure of this formula, one from Alexandria in space group Pmm2, lies 27 meV per atom below the crystal."]}, "run_times": {"this_property": ["r²SCAN single point with electric field gradients (8 atoms, 2,352 k-points): 4.3 min on 4 vCPUs (Intel Xeon).", "r²SCAN single point with electric field gradients on a coarser k-mesh as a check (8 atoms, 1,024 k-points): 2.1 min on 4 vCPUs (Intel Xeon).", "r²SCAN single point (8 atoms, 560 k-points): 51 s on 4 vCPUs (AMD EPYC).", "Together these used 29 vCPU-minutes."]}}